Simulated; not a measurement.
{"film": "amorphous In–Ga–Zn oxide (In:Ga:Zn = 2:3:1)", "defect": "one added H", "method": "Plane-wave PAW DFT in VASP 6.6.1, with the potentials In_d, Ga_d_GW, Zn, O and H, at 450 eV, in a periodic amorphous cell of about 72 metal atoms, made self-consistent at the one k-point (¼, ¼, ¼). Each run begins with a rough one in PBEsol, which in a charged cell gives a BRMIX warning, as it starts from neutral atoms. Every run is a single point at a structure that r²SCAN relaxed in our DFT code, in a cell that a learned potential had quenched. A defect's structure is a minimum from a search about one site. It needn't be the lowest there, nor its charge the stable one. The cell has one defect for about 100 O, and a uniform background cancels any charge. Its O are matched to the perfect film's by the least movement, which also names any vacant site, and a distance from the defect is from the nearest of that site and its H. r²SCAN and LAK are meta-GGAs, and HSE06 is a screened hybrid. A quadrupole coupling, as NMR sees it, is C_Q = eQV_zz/h, where V_zz is the largest principal value in size of the electric field gradient at the nucleus, with the atoms at rest and no spin. η is that tensor's asymmetry, from 0 to 1, and near 1 the sign of C_Q means little. Q is 2.85783 for ²H, −25.58 for ¹⁷O, 772 for ¹¹⁵In, 107 for ⁷¹Ga and 122 for ⁶⁷Zn, in mb (Pyykkö, Mol. Phys. 116, 1328, 2018), the last good to 8%. The cores are frozen, so their polarisation is left out. The atoms described are any H, any hydroxyl's O, the nearest metal to any H on metal and, where electrons are trapped, the nearby metal or pair of metals whose spheres gain most s electrons in r²SCAN. Beside an H, those must also match the metals that hold the electrons in our DFT code. If that leaves no O or no metal, the most changed one is added, which is that within 4 Å whose 1s level the defect moves most, up or down. In, Ga and Zn count as bonded to O within 2.65, 2.35 and 2.5 Å, and to H within 2.45, 2.2 and 2.25, and H to O within 1.3.", "film's_making": "The film is modelled by 8 cubic, periodic and stoichiometric cells of 174 atoms, with no surface and no hydrogen of their own. A learned potential cooled each from a melt, at 10 K/ps from 1,900 to 700 K, at no pressure. r²SCAN relaxed the cells to zero pressure, though a cube keeps a shear stress of about 1 GPa, and aged them: it put a vacancy (neutral, and +2) or a proton at each O, or a hydride beside each metal atom, relaxed, undid that and relaxed again, and kept any form that was over 0.04 eV lower with no O–O or metal–metal bond. A wider search can still find lower ones. A sputtered or ALD film isn't made so, and its structure may differ.", "known_errors": "Against PySCF's r²SCAN with all electrons in 11 small molecules, the gradients at In, Ga and Zn were on average 10 to 12% too small with the usual potentials, and 2 to 4% with semicore ones, which free the next s and p shells. With either they were about 4% too small at O, and 3% too large at H. In four cells of amorphous InGaZnO₄, semicore potentials raised In's by 10%, Ga's by 9% and Zn's by 4%. No value here is corrected for that. In five defects' cells with the usual potentials, a cutoff of 600 eV or four k-points moved an element's in r²SCAN by under 1% on average. No larger cell was tried, and no second code has repeated a film.", "lab_check": "Against seven measured couplings of Zn, Ga and O in crystalline oxides and hydroxides, r²SCAN's median miss was 20%, which misses our bar of 15%, LAK's 20% and HSE06's 18%. r²SCAN's were 20 to 26% too small at three Ga, 43% at the one Zn, and up to 17% too large at three O. With semicore potentials, which we tried afterwards, its median miss was 18%. We found none at In or H, or in a film.", "series": "Quadrupole couplings: added H atoms in amorphous In–Ga–Zn oxide (In:Ga:Zn = 2:3:1)", "cell": {"name": "cell 3, site 137", "atoms_with_no_defect": "In24 Ga36 Zn12 O102", "side_Å": 12.95, "film's_density_g/cm³": 5.81}, "charge": "+1", "hydrogen_is": "a hydroxyl", "atoms_within_4_Å_of_the_defect_or_described_below,_by_their_numbers_in_this_cell,_xyz_in_Å": "H 174: 0.00 0.00 0.00; O 171: -0.03 0.93 0.29; O 163: -0.63 -1.83 -0.19; Ga 33: 0.42 -2.14 1.29; In 14: 0.50 2.29 -1.21; Ga 48: -2.37 -1.24 -0.36; O 138: 1.79 -1.46 -1.43; O 93: 0.33 0.65 -2.63; In 21: -2.01 1.66 1.19; Ga 36: 0.93 1.89 1.95; O 106: -2.49 0.10 -1.76; O 104: -0.65 1.15 2.77; O 114: 2.20 -1.76 1.27; O 162: -2.90 -0.21 1.04; Ga 27: 2.10 0.03 -2.36; O 122: 2.57 1.22 1.64; Ga 57: -1.25 -0.22 -3.14; O 79: -0.34 -1.76 2.93; O 153: -1.98 2.73 -0.75; O 132: 2.71 1.62 -1.46; O 137: 0.91 3.34 0.70; In 17: 0.39 -2.97 -1.95; Ga 41: 3.02 -2.45 -0.30", "nuclei": [{"nucleus": "²H of atom 174", "is": "a hydroxyl's H", "neighbours_(and_how_many_O_each_metal_has)": "nearest O at 0.978 and 1.95 Å; its O has In at 2.09 Å (6 O), Ga at 2.15 Å (5 O), In at 2.29 Å (6 O)", "C_Q_MHz": {"r²SCAN": 0.253, "LAK": 0.252, "HSE06": 0.254}, "η": {"r²SCAN": 0.03, "LAK": 0.03, "HSE06": 0.03}}, {"nucleus": "¹⁷O of atom 171", "is": "a hydroxyl's O", "neighbours_(and_how_many_O_each_metal_has)": "In at 2.09 Å (6 O), Ga at 2.15 Å (5 O), In at 2.29 Å (6 O); H at 0.978 Å", "from_the_defect_Å": 0.98, "in_the_perfect_film": "Ga at 1.96 Å (4 O), Ga at 2.02 Å (5 O), In at 2.19 Å (6 O), In at 2.35 Å (6 O)", "moved_from_there_Å": 0.34, "in_the_perfect_film_in_r²SCAN": {"C_Q_MHz": -3.8, "η": 0.25}, "C_Q_MHz": {"r²SCAN": -6.13, "LAK": -6.36, "HSE06": -6.16}, "η": {"r²SCAN": 0.3, "LAK": 0.25, "HSE06": 0.33}}, {"nucleus": "⁷¹Ga of atom 48", "is": "the most changed metal within 4 Å", "neighbours": "O at 1.81, 1.85, 1.85 and 1.94 Å; nearest metal In at 3.05 Å", "from_the_defect_Å": 2.7, "in_the_perfect_film": "O at 1.82, 1.82, 1.85 and 1.93 Å; nearest metal In at 3.03 Å", "moved_from_there_Å": 0.07, "in_the_perfect_film_in_r²SCAN": {"C_Q_MHz": 20.4, "η": 0.32}, "C_Q_MHz": {"r²SCAN": 18.9, "LAK": 19.0, "HSE06": 19.7}, "η": {"r²SCAN": 0.49, "LAK": 0.48, "HSE06": 0.49}}], "other_atoms_within_4_Å": {"columns": "the atom (and its neighbours), its distance from the defect in Å, C_Q in MHz in the perfect film in r²SCAN, the same here in r²SCAN, LAK and HSE06, and η here in r²SCAN", "rows": ["O 163 (InGa2) 1.95 5.51 -4.96 -4.71 -5.12 0.87", "Ga 33 (4 O) 2.54 -23.9 16.5 16.6 17.3 0.59", "In 14 (6 O) 2.64 311 -348 -345 -363 0.96", "O 138 (InGa2) 2.71 4.09 5.26 4.93 5.45 0.54", "O 93 (InGa2) 2.73 5.72 5.49 5.17 5.68 0.59", "In 21 (6 O) 2.87 197 168 165 175 0.42", "Ga 36 (5 O) 2.87 -12.1 -17.4 -17.6 -18.1 0.47", "O 106 (InGa3) 3.05 4.62 4.66 4.46 4.78 0.04", "O 104 (In2Ga2) 3.07 3.01 3.68 3.56 3.71 0.87", "O 114 (InGa2) 3.09 5.76 5.61 5.24 5.83 0.44", "O 162 (In2Ga) 3.09 4.52 4.40 4.05 4.62 0.65", "Ga 27 (4 O) 3.16 19.0 20.0 20.0 20.7 0.50", "O 122 (In2Ga) 3.28 5.64 5.59 5.14 5.82 0.75", "Ga 57 (4 O) 3.38 12.0 12.6 12.6 13.0 0.98", "O 79 (Ga3) 3.44 6.50 5.97 5.59 6.18 0.08", "O 153 (In2Ga2) 3.45 2.19 2.37 2.25 2.47 0.60", "O 132 (InGa2, was In2Ga2) 3.48 -2.90 -2.62 -2.46 -2.71 0.26", "O 137 (InGaZn2) 3.53 2.32 2.12 2.06 2.25 0.45", "In 17 (6 O) 3.57 -143 -159 -158 -167 0.96", "Ga 41 (5 O) 3.90 7.1 -9.8 -9.9 -10.3 0.37"]}, "run_times": ["r²SCAN ground state, with core levels and field gradients, in VASP, 2 runs (174 to 175 atoms): 753 to 784 s each on 16 vCPUs (AMD EPYC, Intel Xeon).", "LAK ground state, with core levels and field gradients, in VASP (175 atoms): 700 s on 16 vCPUs (Intel Xeon).", "HSE06 ground state, with core levels and field gradients, in VASP (175 atoms): 4,153 s on 16 vCPUs (AMD EPYC)."]}